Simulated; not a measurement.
{"material": "amorphous Y₇₆Al₁₆Si₈ oxide", "family": "amorphous high-κ oxides", "design": {"base": "Y", "second": "Al", "second_percent": 16, "third": "Si", "third_percent": 8, "fourth": null, "fourth_percent": 0, "nitrogen": 0}, "nominal_atomic_percent": {"Al": 6.3, "O": 60.63, "Si": 3.15, "Y": 29.92}, "method": "One cell of this glass, which learned potentials quenched from the melt and DFT then relaxed. One cell's values scatter about the glass's. Springs kept the hot anions from pairing. So fast a quench leaves more disorder than a real glass has, and the composition may really crystallise or unmix. VASP then calculated the cells in r²SCAN+rVV10 at one k-point, without spin. A cell counts as relaxed if no force is over 0.15 eV/Å. A learned potential proposes how the ions follow a strain or a field, and directions in which it slides are pinned. That can leave one cell's modulus a fifth too high. The moduli are Voigt's averages, an upper bound. Neighbours are counted within 1.32 times the cation's usual distance to its three nearest anions, and their means are over the cations. The mean bond length averages each kind of bond's median. The formation energy is from the elements' crystals and molecules, whose runs had their own cutoff and k-meshes, with no correction. The electrons' responses are plain r²SCAN's. The spectrum is of independent electrons on a finer mesh, with the empty bands raised by HSE06's shift. Tauc's line is fitted where α is 30,000 to 200,000 per cm, and no gap is given where it ends well below the cells' lowest transitions. The index is at 633 nm, from ε∞ in a finite field, with that spectrum's dispersion.", "check_against_measurements": {"summary": "Against measurements on dense films and bulk glasses of oxides and oxynitrides, this method's mean error, and its root-mean-square error in a change, were: density 1% low and 5% (45 cases); Young's modulus 18% low and 21% (29 cases); index 1% high and 3% (34 cases); dielectric constant κ 3% low and 37% (76 cases); Tauc gap 13% low and 23% (31 cases, and 1 with no value). Over amorphous materials of all sorts, they were 1% high and 2% for 50 bond lengths, and 1% high and 13% for 53 coordination numbers. No formation energy or thermal conductivity was compared.", "properties": {"density": {"bar": "met", "least_change_taken_as_resolved": "12%"}, "Young's modulus": {"bar": "missed, with an error in a change of 21% (23% among films), against a bar of 11% and 64% for predicting no change", "least_change_taken_as_resolved": "26%"}, "refractive index": {"bar": "missed, with an error in a change of 4.1% among films, against a bar of 3.5% and 19% for predicting no change", "least_change_taken_as_resolved": "7%"}, "dielectric constant κ": {"bar": "missed, with an error in a change of 37% (45% among films), against a bar of 15% and 90% for predicting no change", "least_change_taken_as_resolved": "57%"}, "Tauc gap": {"bar": "missed, with an error in a change of 23%, against a bar of 9% and 39% for predicting no change", "least_change_taken_as_resolved": "26%"}, "mean bond length": {"bar": "missed, with an error in a change of 2.7% among films, against a bar of 2% and 22% for predicting no change", "least_change_taken_as_resolved": "4%"}, "mean coordination number": {"bar": "missed, with an error in a change of 13% (15% among films), against a bar of 10% and 69% for predicting no change", "least_change_taken_as_resolved": "17%"}}}, "atoms_in_the_cell": {"Al": 6, "O": 62, "Si": 4, "Y": 30}, "density_g_per_cm3": 4.72, "youngs_modulus_gpa": 105.271, "mean_coordination": 5.725, "mean_bond_length_angstrom": 2.191, "formation_energy_ev_per_atom": -3.68, "bulk_modulus_gpa": 87.671, "shear_modulus_gpa": 40.493, "failures": [], "structure_from_the_learned_potential": {"cubic_cell_side_angstrom": 11.145, "positions_angstrom": {"Al": [[2.297, 7.058, 5.756], [0.365, 0.211, 6.665], [9.142, 1.988, 5.641], [10.495, 2.998, 3.058], [5.187, 1.612, 4.07], [8.063, 8.002, 10.087]], "O": [[9.561, 7.805, 9.153], [7.746, 10.878, 7.716], [10.533, 1.281, 2.688], [10.383, 4.673, 7.711], [6.557, 7.644, 9.213], [1.8, 7.477, 4.12], [7.61, 10.716, 1.591], [4.298, 8.531, 3.648], [1.505, 6.931, 1.327], [5.51, 2.695, 5.432], [4.737, 2.813, 8.118], [10.118, 3.161, 10.323], [10.04, 5.632, 10.891], [5.333, 5.612, 5.169], [10.325, 10.063, 6.716], [6.289, 8.748, 6.518], [6.336, 4.648, 2.168], [10.236, 0.509, 10.573], [10.226, 7.235, 3.157], [1.563, 1.654, 1.066], [9.37, 7.648, 5.628], [9.1, 2.966, 4.147], [10.359, 9.136, 0.763], [4.817, 0.044, 7.115], [4.021, 4.5, 10.792], [0.877, 3.388, 3.798], [0.88, 0.471, 8.28], [8.247, 2.943, 6.745], [0.977, 9.229, 9.799], [7.784, 2.681, 1.055], [10.388, 4.183, 1.731], [5.651, 0.26, 10.404], [3.654, 2.173, 3.405], [7.344, 5.387, 7.203], [8.022, 9.757, 10.086], [1.037, 7.937, 6.632], [6.955, 4.788, 10.359], [3.123, 4.938, 2.949], [1.285, 4.181, 11.08], [3.967, 9.692, 9.465], [1.693, 3.143, 8.339], [2.266, 5.324, 6.044], [5.322, 11.048, 3.971], [10.643, 5.477, 4.996], [5.106, 2.484, 1.105], [4.05, 6.56, 8.873], [3.199, 1.096, 10.012], [2.429, 2.378, 5.797], [6.595, 2.195, 3.215], [4.834, 7.6, 1.271], [7.374, 2.205, 9.213], [7.835, 7.249, 0.542], [1.638, 10.796, 5.581], [10.813, 1.666, 5.942], [7.993, 0.719, 5.274], [3.651, 7.884, 6.509], [3.729, 10.337, 0.89], [1.177, 6.584, 9.045], [6.931, 8.455, 3.257], [1.412, 10.139, 2.946], [8.117, 5.862, 3.922], [9.473, 10.003, 3.841]], "Si": [[6.408, 3.034, 1.861], [9.509, 6.517, 4.448], [10.825, 4.263, 0.099], [4.045, 10.94, 10.543]], "Y": [[8.22, 5.127, 0.992], [0.172, 7.478, 10.872], [0.868, 1.88, 10.005], [3.045, 3.316, 1.406], [8.266, 9.712, 5.857], [3.128, 1.451, 7.661], [7.204, 4.338, 5.294], [8.427, 0.797, 3.144], [5.644, 6.748, 3.227], [2.543, 4.915, 9.219], [5.633, 6.738, 7.206], [1.027, 5.7, 3.082], [0.655, 3.748, 6.309], [8.784, 8.693, 2.15], [7.998, 0.728, 10.77], [2.758, 8.476, 2.142], [0.295, 10.982, 1.262], [4.529, 9.656, 5.513], [5.621, 9.825, 2.129], [5.479, 2.91, 10.084], [0.27, 9.106, 4.674], [10.243, 10.058, 9.08], [8.501, 4.084, 8.676], [2.486, 8.301, 8.514], [3.691, 4.031, 4.89], [6.526, 1.541, 7.2], [10.532, 6.759, 7.471], [1.725, 1.232, 3.952], [6.147, 9.804, 8.665], [5.335, 6.379, 10.691]]}}, "structure_relaxed_by_dft": {"cubic_cell_side_angstrom": 11.144, "positions_angstrom": {"Al": [[2.3, 7.055, 5.752], [0.383, 0.198, 6.653], [9.151, 1.992, 5.651], [10.495, 3.003, 3.06], [5.196, 1.612, 4.08], [8.054, 7.999, 10.093]], "O": [[9.55, 7.803, 9.151], [7.766, 10.871, 7.727], [10.53, 1.286, 2.688], [10.39, 4.674, 7.717], [6.549, 7.642, 9.224], [1.81, 7.473, 4.112], [7.609, 10.719, 1.593], [4.295, 8.539, 3.652], [1.494, 6.937, 1.315], [5.518, 2.696, 5.438], [4.741, 2.83, 8.103], [10.112, 3.14, 10.318], [10.017, 5.62, 10.874], [5.343, 5.608, 5.172], [10.33, 10.056, 6.701], [6.282, 8.754, 6.53], [6.309, 4.648, 2.159], [10.243, 0.502, 10.556], [10.234, 7.247, 3.151], [1.56, 1.644, 1.068], [9.355, 7.65, 5.614], [9.109, 2.97, 4.159], [10.348, 9.134, 0.754], [4.824, 0.048, 7.126], [4.011, 4.49, 10.796], [0.895, 3.391, 3.769], [0.908, 0.468, 8.264], [8.261, 2.947, 6.76], [0.965, 9.222, 9.788], [7.787, 2.692, 1.055], [10.373, 4.184, 1.732], [5.654, 0.269, 10.391], [3.666, 2.172, 3.405], [7.364, 5.401, 7.206], [8.019, 9.754, 10.098], [1.034, 7.931, 6.62], [6.954, 4.788, 10.375], [3.137, 4.949, 2.951], [1.273, 4.179, 11.089], [3.957, 9.698, 9.464], [1.686, 3.143, 8.335], [2.272, 5.322, 6.054], [5.338, 11.046, 3.995], [10.641, 5.473, 4.99], [5.105, 2.47, 1.097], [4.04, 6.56, 8.881], [3.21, 1.116, 10.016], [2.431, 2.372, 5.792], [6.595, 2.195, 3.215], [4.836, 7.609, 1.277], [7.371, 2.207, 9.216], [7.843, 7.251, 0.552], [1.656, 10.782, 5.569], [10.824, 1.655, 5.933], [7.989, 0.732, 5.286], [3.653, 7.881, 6.51], [3.738, 10.345, 0.895], [1.168, 6.585, 9.04], [6.929, 8.461, 3.276], [1.404, 10.133, 2.94], [8.122, 5.847, 3.89], [9.473, 10.012, 3.834]], "Si": [[6.403, 3.031, 1.857], [9.509, 6.513, 4.434], [10.807, 4.252, 0.098], [4.05, 10.948, 10.543]], "Y": [[8.216, 5.139, 1.028], [0.155, 7.472, 10.859], [0.876, 1.871, 10.004], [3.048, 3.308, 1.409], [8.253, 9.714, 5.847], [3.129, 1.455, 7.662], [7.219, 4.339, 5.299], [8.426, 0.802, 3.153], [5.63, 6.746, 3.239], [2.531, 4.917, 9.222], [5.635, 6.736, 7.216], [1.034, 5.7, 3.071], [0.66, 3.744, 6.314], [8.776, 8.703, 2.147], [8.007, 0.735, 10.768], [2.758, 8.475, 2.142], [0.283, 10.976, 1.259], [4.515, 9.659, 5.524], [5.619, 9.827, 2.143], [5.472, 2.904, 10.079], [0.26, 9.094, 4.664], [10.221, 10.051, 9.064], [8.504, 4.094, 8.695], [2.478, 8.3, 8.51], [3.692, 4.031, 4.891], [6.536, 1.542, 7.198], [10.521, 6.759, 7.461], [1.728, 1.229, 3.939], [6.142, 9.803, 8.662], [5.327, 6.366, 10.7]]}}, "run_times": ["melt and quench on the learned potential PET-MAD-S 1.6 (with VASP's single points, to correct its pressure), 6 runs (99 to 102 atoms): 6,520 to 7,647 s each on 4 vCPUs (AMD EPYC).", "r²SCAN+rVV10 relaxation in VASP, 6 runs (99 to 102 atoms): 320 to 2,005 s each on 16 vCPUs (AMD EPYC).", "r²SCAN response to a field in VASP, 4 runs (99 atoms): 2,064 to 2,628 s each on 16 vCPUs (AMD EPYC).", "r²SCAN+rVV10 force constants in VASP, 4 runs (99 atoms): 534 to 744 s each on 16 vCPUs (AMD EPYC).", "r²SCAN+rVV10 elastic constants in VASP, 6 runs (99 to 102 atoms): 775 to 1,832 s each on 16 vCPUs (AMD EPYC).", "HSE06 levels in VASP, 4 runs (99 atoms): 377 to 433 s each on 16 vCPUs (AMD EPYC).", "r²SCAN optical spectrum in VASP, 4 runs (99 atoms): 606 to 1,075 s each on 16 vCPUs (AMD EPYC, Intel Xeon)."]}